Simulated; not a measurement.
{"material": "amorphous SiO₂/largely crystalline HfO₂ with an oxide layer of 75% La and 25% Ba", "family": "dipole layers between amorphous silica and largely crystalline hafnia", "design": {"dopant": "La", "codopant": "Ba", "share": 25}, "added_cations_1e14_per_cm2": {"Ba": 1.81, "La": 5.44}, "method": "Learned potentials made this structure. NEP89 quenched the two films, and PET-MAD relaxed them, and then, with every mass set to 25 u, melted the middle of the stack at 5000 K, held it at 3200 K for 4.5 ps, cooled it to 1400 K in 9 ps and then to 100 K, and relaxed it. r²SCAN at 500 eV (PAW, Γ point, dipole correction) then relaxed it for up to 12 steps, towards 0.12 eV/Å. Atoms tagged 0 stayed where the potentials put them, and those tagged 2 moved as one body. The undoped stacks' and crystalline oxides' values were calculated beforehand in the DFT code, with the same PAW files. A threshold shift is the vacuum step of a blank, which is the same stack with a layer of HfO₂, less this stack's.", "check_against_measurements": "This method missed its check: for six elements, differences between mean shifts were 0.32 V off, where 0.25 was allowed and predicting no change gives 0.44. That supports a large change's direction, and not its size. The other quantities are unchecked. No measured shift was compared for Ba.", "limits": "There is no silicon channel, gate metal or fixed charge, and the layer was put at the interface by hand. The potentials have no explicit long-range electrostatics. PET-MAD's energies favour large dipoles more than r²SCAN's do, so it probably exaggerates differences between layers. The slab's free faces can set its gap. The melt's height is fixed by an assumed volume for each oxide, which the added thickness mostly repeats.", "note": "This is one small glass. Its step scatters from glass to glass by 0.6 to 1.2 V, depending on the layer, so only the mean of many is a prediction. A state's shares are as the DFT code divides it among the atoms, and another division would give other shares.", "zero_of_the_shifts": "The blank only adds HfO₂ to HfO₂, which should shift nothing, yet its vacuum step lies 0.26 ± 0.05 V from that of the stack with no layer, for an unknown cause. So the zero of these shifts is unsure by about that much, and those from the blank were mostly more negative than the measured ones.", "threshold_shift_of_all_cells_V": {"mean": -0.888, "standard_error": 0.074, "cells": 128, "mean_from_the_stack_with_no_layer": -0.624}, "r2SCAN": {"vacuum_step_hafnia_less_silica_eV": -1.298, "slab_gap_eV": 4.201, "highest_filled_state_shares": {"O": 0.94, "Si": 0.02, "Hf": 0.01, "Ba": 0.0, "La": 0.02}, "lowest_empty_state_shares": {"O": 0.39, "Si": 0.0, "Hf": 0.57, "Ba": 0.0, "La": 0.03}, "threshold_shift_V": 0.53, "largest_force_left_eV_per_angstrom": 0.118, "dopants": {"Ba": {"effective_coordination_number": 7.21, "oxygen_bond_angstrom": 2.718, "share_of_its_oxygens_on_Si": 0.5, "share_of_its_oxygens_on_Hf": 0.5}, "La": {"effective_coordination_number": 5.02, "oxygen_bond_angstrom": 2.422, "share_of_its_oxygens_on_Si": 0.48, "share_of_its_oxygens_on_Hf": 0.52}}, "Si_O_Si_bridges": 41, "oxygens_on_one_Si": 14, "O_O_bonds": 0}, "structure_from_the_learned_potentials": {"cell_angstrom": [10.5, 10.5, 30.0], "elements": "O Si Si O O Si Si O O Si O O O O O O Si Si O O O O O Si O O O O O Si O O Si Si Si O O O O O Si O Si O O Si O Si O O O O O O Si Si Si O Si O Si O O O O O Si Si Si O O O O O Hf O O O O O Hf O Hf O Hf O O O O Hf O O O O O Hf O Hf Hf O Hf O O Hf Hf O O O O Hf O O Hf O O Hf Hf O Hf Hf O Hf Hf O O O Hf O O O O Hf O Hf O O Hf Hf O O O O O O Ba O O O O O La O O La O O La La La O Ba O La", "tags": "1000100101101101111100110000111110100111001011001001100111001011001001112222122121212212112222211222212112121122122112121111112121122112221111111111111111111111111", "positions_angstrom": [[0.342, 3.063, 10.534], [0.858, 0.258, 6.741], [0.683, 7.931, 6.393], [0.767, 7.976, 8.023], [2.156, 6.404, 17.458], [5.648, 7.048, 6.647], [1.409, 3.101, 6.806], [6.518, 5.196, 11.332], [6.904, 7.275, 5.595], [4.883, 9.332, 14.919], [6.931, 6.497, 14.152], [8.52, 2.298, 8.268], [0.988, 8.301, 15.279], [3.006, 2.007, 12.981], [2.857, 6.079, 8.113], [1.117, 1.157, 17.185], [4.895, 5.22, 11.526], [3.772, 2.286, 11.628], [9.196, 9.224, 12.862], [10.422, 9.398, 10.362], [10.346, 3.455, 6.548], [1.143, 9.414, 5.859], [1.282, 9.164, 12.711], [10.442, 9.783, 11.982], [4.306, 6.373, 5.991], [8.108, 4.556, 7.047], [7.948, 8.412, 7.68], [8.141, 2.042, 5.795], [6.481, 1.544, 9.736], [7.639, 2.595, 9.595], [8.451, 2.605, 11.014], [2.15, 8.044, 9.899], [6.016, 7.213, 13.033], [8.178, 8.204, 6.059], [5.974, 0.35, 10.671], [1.36, 10.481, 8.264], [1.685, 6.778, 5.865], [2.967, 2.985, 10.44], [6.155, 9.557, 9.651], [6.887, 7.587, 11.682], [8.206, 0.493, 6.349], [6.148, 6.028, 7.796], [2.691, 5.153, 16.619], [6.993, 0.261, 7.444], [4.732, 6.228, 12.8], [1.631, 9.443, 14.315], [1.627, 2.932, 8.393], [8.802, 3.104, 6.872], [10.335, 0.891, 11.927], [5.395, 8.51, 7.377], [6.852, 3.969, 9.298], [4.731, 3.65, 12.039], [3.982, 5.919, 10.397], [9.749, 0.4, 6.863], [2.838, 5.842, 6.518], [1.64, 3.646, 9.842], [7.76, 6.288, 11.104], [8.926, 6.017, 12.157], [6.639, 9.308, 8.112], [1.596, 1.596, 6.173], [9.965, 2.444, 11.693], [2.412, 4.269, 6.233], [6.831, 0.216, 12.013], [4.493, 0.915, 11.099], [9.667, 7.594, 5.869], [8.064, 9.692, 5.354], [2.592, 6.477, 9.654], [0.899, 9.18, 9.114], [7.376, 5.182, 8.364], [8.129, 6.146, 9.502], [10.034, 3.218, 13.079], [1.543, 5.262, 10.046], [4.482, 6.624, 22.835], [4.152, 8.373, 24.646], [3.004, 10.124, 24.22], [6.961, 4.874, 24.599], [8.567, 1.745, 19.92], [9.406, 8.377, 24.643], [7.004, 10.127, 22.64], [0.523, 9.904, 19.007], [0.34, 1.374, 23.113], [9.212, 2.516, 17.248], [5.597, 4.873, 23.121], [8.124, 4.982, 19.915], [3.007, 3.124, 24.217], [1.709, 4.879, 24.596], [8.815, 9.98, 17.945], [7.01, 6.618, 22.638], [2.903, 5.154, 20.36], [6.619, 9.998, 20.492], [4.48, 3.124, 22.827], [4.478, 10.127, 22.835], [9.731, 6.628, 22.83], [1.708, 1.374, 24.586], [9.405, 4.879, 24.646], [9.591, 8.499, 19.279], [0.457, 8.416, 21.034], [8.26, 6.624, 24.223], [5.595, 1.376, 23.124], [9.403, 1.37, 24.641], [8.258, 3.125, 24.228], [6.203, 10.007, 18.552], [1.754, 3.128, 22.633], [2.777, 1.909, 17.956], [4.547, 4.463, 19.395], [7.01, 3.125, 22.642], [5.987, 3.734, 15.404], [9.73, 3.128, 22.838], [6.01, 1.374, 21.019], [7.232, 8.933, 17.214], [9.724, 10.124, 22.825], [6.964, 8.374, 24.592], [10.098, 1.334, 18.593], [1.754, 10.121, 22.633], [1.759, 6.624, 22.633], [1.709, 3.325, 20.589], [6.874, 6.585, 20.262], [4.149, 1.379, 24.646], [1.549, 6.642, 20.465], [3.007, 6.623, 24.221], [7.899, 7.392, 18.237], [1.904, 9.98, 20.458], [7.251, 3.089, 20.504], [0.092, 6.815, 19.015], [3.959, 1.61, 16.481], [0.46, 4.894, 21.02], [0.345, 4.878, 23.119], [8.31, 1.351, 14.522], [1.711, 8.376, 24.59], [0.9, 1.353, 20.845], [5.636, 8.349, 20.977], [8.258, 10.123, 24.222], [6.961, 1.378, 24.601], [7.582, 10.249, 13.797], [5.559, 6.151, 18.77], [4.151, 4.87, 24.64], [0.344, 8.378, 23.115], [5.593, 8.375, 23.121], [6.116, 3.264, 18.898], [7.969, 8.853, 15.328], [5.791, 4.878, 21.031], [8.798, 5.538, 15.974], [8.114, 8.522, 20.557], [2.672, 8.173, 19.743], [6.686, 1.749, 16.896], [1.119, 0.411, 14.597], [5.798, 0.163, 14.919], [3.542, 4.111, 17.621], [3.439, 2.692, 19.81], [5.213, 8.476, 16.295], [0.034, 2.192, 15.186], [0.811, 3.096, 18.823], [5.496, 8.64, 13.569], [6.095, 5.762, 16.273], [3.839, 5.56, 15.546], [1.636, 4.114, 15.914], [9.668, 4.868, 17.965], [3.826, 3.116, 14.778], [2.604, 8.651, 17.364], [3.261, 9.389, 14.789], [7.548, 3.789, 13.367], [3.044, 0.16, 18.946], [9.384, 7.086, 14.336]]}, "structure_after_r2SCAN": {"cell_angstrom": [10.5, 10.5, 30.0], "elements": "O Si Si O O Si Si O O Si O O O O O O Si Si O O O O O Si O O O O O Si O O Si Si Si O O O O O Si O Si O O Si O Si O O O O O O Si Si Si O Si O Si O O O O O Si Si Si O O O O O Hf O O O O O Hf O Hf O Hf O O O O Hf O O O O O Hf O Hf Hf O Hf O O Hf Hf O O O O Hf O O Hf O O Hf Hf O Hf Hf O Hf Hf O O O Hf O O O O Hf O Hf O O Hf Hf O O O O O O Ba O O O O O La O O La O O La La La O Ba O La", "tags": "1000100101101101111100110000111110100111001011001001100111001011001001112222122121212212112222211222212112121122122112121111112121122112221111111111111111111111111", "positions_angstrom": [[0.352, 3.072, 10.576], [0.858, 0.258, 6.741], [0.683, 7.931, 6.393], [0.767, 7.976, 8.023], [1.623, 6.475, 17.27], [5.648, 7.048, 6.647], [1.409, 3.101, 6.806], [6.449, 5.216, 11.302], [6.904, 7.275, 5.595], [4.666, 9.279, 14.902], [6.755, 6.586, 14.15], [8.52, 2.298, 8.268], [0.75, 8.583, 15.312], [2.989, 1.948, 12.873], [2.857, 6.079, 8.113], [0.724, 1.326, 17.23], [4.832, 5.206, 11.495], [3.758, 2.287, 11.542], [9.057, 9.27, 12.827], [10.392, 9.413, 10.346], [10.346, 3.455, 6.548], [1.143, 9.414, 5.859], [1.157, 9.301, 12.736], [10.316, 9.834, 11.957], [4.306, 6.373, 5.991], [8.108, 4.556, 7.047], [7.948, 8.412, 7.68], [8.141, 2.042, 5.795], [6.525, 1.51, 9.742], [7.636, 2.601, 9.592], [8.413, 2.688, 11.011], [2.128, 8.067, 9.898], [5.85, 7.248, 12.998], [8.178, 8.204, 6.059], [5.915, 0.341, 10.639], [1.36, 10.481, 8.264], [1.685, 6.778, 5.865], [2.967, 3.086, 10.41], [6.152, 9.544, 9.645], [6.736, 7.61, 11.659], [8.206, 0.493, 6.349], [6.148, 6.028, 7.796], [2.275, 5.239, 16.486], [6.993, 0.261, 7.444], [4.623, 6.19, 12.779], [1.462, 9.668, 14.32], [1.627, 2.932, 8.393], [8.802, 3.104, 6.872], [10.189, 0.932, 11.906], [5.395, 8.51, 7.377], [6.852, 3.969, 9.298], [4.718, 3.627, 12.001], [3.921, 5.926, 10.385], [9.749, 0.4, 6.863], [2.838, 5.842, 6.518], [1.606, 3.674, 9.83], [7.666, 6.332, 11.108], [8.802, 6.089, 12.196], [6.639, 9.308, 8.112], [1.596, 1.596, 6.173], [9.901, 2.502, 11.706], [2.412, 4.269, 6.233], [6.636, 0.217, 12.056], [4.418, 0.933, 10.917], [9.667, 7.594, 5.869], [8.064, 9.692, 5.354], [2.548, 6.492, 9.639], [0.899, 9.18, 9.114], [7.376, 5.182, 8.364], [8.091, 6.162, 9.518], [9.905, 3.281, 13.086], [1.47, 5.293, 10.004], [3.89, 6.826, 22.784], [3.56, 8.575, 24.595], [2.411, 10.325, 24.169], [6.369, 5.076, 24.548], [8.091, 2.098, 19.838], [8.813, 8.578, 24.592], [6.412, 10.329, 22.589], [0.03, 10.073, 18.97], [-0.252, 1.576, 23.062], [8.806, 2.653, 17.197], [5.004, 5.075, 23.07], [7.558, 5.219, 19.921], [2.414, 3.325, 24.166], [1.117, 5.081, 24.545], [8.325, 10.21, 17.936], [6.417, 6.82, 22.587], [2.348, 5.359, 20.282], [6.007, 10.16, 20.404], [3.888, 3.326, 22.776], [3.886, 10.328, 22.784], [9.139, 6.829, 22.779], [1.115, 1.576, 24.535], [8.812, 5.081, 24.595], [9.061, 8.697, 19.255], [-0.122, 8.603, 20.993], [7.668, 6.826, 24.172], [5.002, 1.578, 23.074], [8.81, 1.571, 24.59], [7.666, 3.327, 24.177], [5.712, 10.12, 18.45], [1.162, 3.33, 22.582], [2.407, 2.045, 17.951], [4.011, 4.68, 19.331], [6.418, 3.326, 22.591], [5.642, 3.795, 15.304], [9.138, 3.33, 22.787], [5.479, 1.567, 20.946], [6.826, 9.097, 17.097], [9.132, 10.326, 22.774], [6.371, 8.575, 24.541], [9.653, 1.517, 18.596], [1.162, 10.323, 22.582], [1.166, 6.825, 22.582], [1.201, 3.526, 20.535], [6.308, 6.798, 20.203], [3.557, 1.58, 24.595], [0.984, 6.827, 20.445], [2.414, 6.825, 24.17], [7.424, 7.578, 18.187], [1.389, 10.155, 20.412], [6.688, 3.303, 20.462], [-0.39, 7.045, 18.935], [3.612, 1.746, 16.493], [-0.102, 5.081, 20.958], [-0.247, 5.08, 23.068], [8.072, 1.405, 14.483], [1.119, 8.578, 24.539], [0.357, 1.544, 20.755], [5.029, 8.536, 20.923], [7.666, 10.325, 24.171], [6.368, 1.58, 24.55], [7.447, 10.256, 13.81], [5.017, 6.358, 18.701], [3.559, 5.071, 24.59], [-0.248, 8.579, 23.064], [5.0, 8.577, 23.07], [5.602, 3.496, 18.82], [7.84, 8.875, 15.334], [5.209, 5.084, 20.982], [8.496, 5.594, 16.002], [7.535, 8.746, 20.502], [2.128, 8.326, 19.721], [6.307, 1.902, 16.922], [1.055, 0.671, 14.576], [5.7, 0.02, 15.11], [3.028, 4.233, 17.58], [2.956, 2.898, 19.815], [4.948, 8.334, 16.219], [-0.283, 2.316, 15.238], [0.344, 3.318, 18.772], [5.234, 8.656, 13.504], [5.757, 5.83, 16.227], [3.497, 5.668, 15.514], [1.312, 4.19, 15.694], [9.188, 5.009, 18.067], [3.489, 3.174, 14.691], [2.2, 8.684, 17.332], [3.071, 9.491, 14.8], [7.368, 3.826, 13.375], [2.617, 0.324, 18.999], [9.207, 7.122, 14.394]]}, "run_times": ["melt and quench of 2 cells with the learned potential PET-MAD, 64 runs (163 atoms): 2,052 to 6,384 s each on 4 vCPUs (AMD EPYC, Intel Xeon).", "r²SCAN relaxation, 128 runs (163 atoms): 150 to 1,364 s each on 16 vCPUs (AMD EPYC, Intel Xeon).", "HSE06 single point, 4 runs (163 atoms): 572 to 714 s each on 16 vCPUs (AMD EPYC)."]}